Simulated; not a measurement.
{"formula": "Ba2SeS6", "space_group": "P-1", "property": "relaxed structure and formation energy", "method": {"name": "r²SCAN+rVV10", "program": "dft"}, "notes": ["A learned potential took the relaxation's first steps, and DFT finished it. No distortion of lower symmetry was looked for, except any that an order of spins or orbitals brings, so the crystal may be unstable against one.", "The hull is built from a list of measured and predicted phases of these elements, in the same method. Most of those were relaxed by a learned potential and then loosely by DFT, which in a few left the potential's cell as it was.", "A label such as Ba1 counts that element's sites, in the structure's order.", "The formation energy is relative to bcc Ba, trigonal Se and orthorhombic S₈.", "Our list of phases has no other structure of this formula, so none was compared.", "The gap in r²SCAN+rVV10 is typically 20 to 30% too narrow, by our tests."], "values": {"formation_energy_eV_per_atom": -1.066, "energy_above_hull_meV_per_atom": 109, "cohesive_energy_eV_per_atom": 3.91, "band_gap_eV": 1.27, "gap_is_direct": false, "least_direct_gap_eV": 1.37, "density_g_per_cm3": 3.66, "volume_Å3_per_atom": 27.55, "magnetic_order": "none", "dimensions_of_bonding": 3, "is_polar": false, "nearest_neighbours_Å": {"S–S": 2.05, "Se–S": 2.24, "Ba–S": 3.14}, "neighbours": {"Ba1": "9 S at 3.14 to 3.79 Å and 2 Se at 3.36 and 3.54 Å [1 more S at 4.16 Å]", "Ba2": "9 S at 3.14 to 3.48 Å and 1 Se at 3.56 Å [2 more S at 4.10 to 4.19 Å]", "Se": "1 S at 2.24 Å and 3 Ba (1 at 3.36, 1 at 3.54 and 1 at 3.56 Å)", "S1": "1 S at 2.05 Å and 3 Ba (2 at 3.22 and 1 at 3.28 Å)", "S2": "1 S at 2.08 Å, 1 Se at 2.24 Å (S–S–Se 110°) and 3 Ba (1 at 3.17, 1 at 3.51 and 1 at 3.79 Å)", "S3 and S5": "2 S at 2.05 to 2.13 Å (101° apart) and 2 Ba at 3.25 to 3.39 Å", "S4 and S6": "1 S at 2.08 to 2.09 Å and 4 Ba at 3.14 to 3.48 Å"}, "lowest_mixture_of_other_formulas": [{"formula": "BaS3", "space_group": "P-42_1m", "share_of_atoms": 0.889, "formation_energy_eV_per_atom": -1.321, "structure_is_from": "the Materials Project"}, {"formula": "Se", "share_of_atoms": 0.111}], "energy_above_that_mixture_meV_per_atom": 109}, "structure": {"cell": {"a": 6.223, "b": 8.821, "c": 9.433, "alpha": 76.45, "beta": 87.3, "gamma": 80.09}, "sites": [["Ba", "2i", 0.2417, 0.2675, 0.0416], ["Ba", "2i", 0.2467, 0.7614, 0.5651], ["Se", "2i", 0.3657, 0.8537, 0.1842], ["S", "2i", 0.0192, 0.5, 0.2444], ["S", "2i", 0.1949, 0.8667, 0.9771], ["S", "2i", 0.2428, 0.2635, 0.5337], ["S", "2i", 0.2654, 0.1131, 0.3908], ["S", "2i", 0.2657, 0.4841, 0.3862], ["S", "2i", 0.2954, 0.6598, 0.905]], "relaxed_in": "r²SCAN+rVV10", "before_relaxation": {"source": "a calculated one from the Alexandria database", "space_group": "P-1", "cell": {"a": 6.395, "b": 8.98, "c": 9.52, "alpha": 77.21, "beta": 87.89, "gamma": 80.57}, "sites": [["Ba", "2i", 0.2397, 0.2665, 0.0404], ["Ba", "2i", 0.2433, 0.7621, 0.5625], ["Se", "2i", 0.3658, 0.8621, 0.183], ["S", "2i", 0.015, 0.4918, 0.2417], ["S", "2i", 0.1916, 0.8671, 0.9798], ["S", "2i", 0.2455, 0.2684, 0.5274], ["S", "2i", 0.259, 0.1129, 0.3912], ["S", "2i", 0.2615, 0.4826, 0.3789], ["S", "2i", 0.2985, 0.6665, 0.9041]]}}, "notes_on_the_results": {"notes": ["Through its 9 S, Ba1 shares faces with 2 Ba, edges with 7 Ba, and a corner with 1 Ba. Through its 9 S, Ba2 shares a face with 1 Ba, edges with 7 Ba, and a corner with 1 Ba. That count leaves out Se.", "No moments survive from a start with parallel spins.", "The band gap is indirect, from the zone-boundary point k = (0.5, 0.5, 0) to a point near k = (0.36, 0.01, −0.24). The least direct gap lies at a point near k = (−0.33, 0.15, 0.08). Here k is in the reciprocal axes of the conventional cell."], "on_the_method": {"known_error": "On compounds with a large volume per atom in our tests, it missed measured formation enthalpies by 0.06 eV per atom and volumes by 1.7% on average. Its competing phases and elements may have used any of our builds. Put on one zero, their energies agreed within 0.13 meV per atom in nine of ten, but about one magnetic run in fifty ended in another state."}}, "run_times": {"relaxation_and_ground_state": ["The learned potential PET-MAD, first guess at the structure, which DFT may not use (18 atoms): 18 s on 4 vCPUs (AMD EPYC).", "r²SCAN+rVV10 single point, 2 runs (18 atoms): 12 s (24 k-points, spin-polarised) and 14 s (90 k-points) on 16 vCPUs (AMD EPYC).", "r²SCAN+rVV10 relaxation (18 atoms, 24 k-points, 9 steps): 15 s on 16 vCPUs (AMD EPYC).", "r²SCAN+rVV10 single point with band energies, 3 runs (18 atoms, 24 k-points): from 12 s (bands at 30 k-points) to 20 s (bands at 111 k-points) on 16 vCPUs (AMD EPYC), summing to 47 s.", "Together these used 25 vCPU-minutes."]}}